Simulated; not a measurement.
{"formula": "Hg4SeS3", "space_group": "Pmn2_1", "property": "point defect", "of": {"defect": "Se vacancy"}, "method": {"name": "r²SCAN+rVV10 supercell at one k-point, searched from several starting structures in PBEsol, corrected for its size, and set against HSE06's band edges", "program": "VASP 6.6.1, with our DFT code for the band edges and the permittivity, and pydefect 0.10.1 for the correction", "known_error": "Seven anion vacancies' levels were 0.6 eV from measured ones on average; formation energies were 0.5 eV off for Schottky and Frenkel pairs, nearly all in halides, and a like calculation of neutral oxygen vacancies was 0.8 eV off; those tests had no host whose gap r²SCAN closes."}, "caution": "Some of these results are doubtful; see the notes after them.", "values": {"host_band_gap_eV": 0.31, "stable_charges": [2, 1, 0], "further_charges_may_be_stable": true, "transition_levels": [{"charges": "+2/+1", "above_valence_band_eV": 0.3, "below_conduction_band_eV": 0.01, "kind": "shallow donor"}, {"charges": "+1/0", "above_valence_band_eV": 0.3, "below_conduction_band_eV": 0.0, "kind": "shallow donor"}], "formation_energy_with_fermi_level_at_valence_band_top_eV": {"+2": -0.24, "+1": 0.06, "0": 0.36}, "formation_energy_with_fermi_level_in_mid_gap_eV": 0.07, "growth_for_these_energies": {"favours_the_defect": "most", "chemical_potentials_from_elements_at_0_K_eV": {"Se": -0.51}, "in_equilibrium_with": ["the phases into which the crystal would decompose, in its place", "elemental Hg", "solid HgSe from the Materials Project"]}, "opposite_growth": {"chemical_potentials_from_elements_at_0_K_eV": {"Se": -0.02}, "in_equilibrium_with": ["the phases into which the crystal would decompose, in its place", "elemental S", "solid HgS from the Materials Project", "solid HgSe from the Materials Project"], "adds_to_formation_energy_eV": 0.48}}, "structure": {"cell": {"a": 8.417, "b": 7.297, "c": 6.884}, "sites": [["Hg", "2a", 0, 0.1611, 0], ["Hg", "2a", 0, 0.8212, 0.4847], ["Hg", "4b", 0.2442, 0.6625, 0.9818], ["Se", "2a", 0, 0.1648, 0.6124], ["S", "2a", 0, 0.8288, 0.1124], ["S", "4b", 0.2486, 0.3342, 0.1105]], "relaxed_in": "r²SCAN+rVV10", "starting_structure": "a calculated one from the Alexandria database"}, "ground_state": {"method": "r²SCAN+rVV10", "program": "our DFT code", "energy_above_hull_meV_per_atom": 42, "magnetic_order": "none"}, "notes_on_the_results": {"notes": ["Charges from +2 to 0 were calculated, in a supercell of 48 atoms whose images lie 10.0 Å apart. There, at one mean-value k-point, away from Γ, VASP relaxed seven defect structures with PBEsol, and then, with r²SCAN+rVV10, the best at each charge that the defect held. A relaxation stops, often at its first step in the second functional, once it is predicted to gain under 4 meV more in the first or 8 meV in the second, and that gain is counted. One that runs out of steps may have up to 50 meV left. The size correction (after Kumagai and Oba) uses a static permittivity taken as 21 to 25 by axis. In our DFT code's perturbation theory with r²SCAN a polar vibration is too near zero in frequency to fix the permittivity, and that vibration is taken as real and very soft. That functional gives this crystal next to no gap, so the permittivity is a rough one, from a coarse k-mesh that avoids the points of high symmetry.", "Aligned by the mean electrostatic potential, HSE06's valence-band top lies 0.29 eV below r²SCAN+rVV10's, and its conduction-band bottom 0.01 eV above r²SCAN+rVV10's, whose gap is 0.01 eV with the supercell's settings. Since its bands meet or nearly do, r²SCAN+rVV10's edges needn't be the same states as HSE06's, so whatever rests on them is rough. Spin–orbit coupling is left out, and may narrow that gap by up to a few tenths of an eV. Unless it is said below, a deep level stays put while those edges move, so its depth changes by that edge's shift.", "The level (+2/+1) is shallow: no deeper state of its electron was found by a search that began in PBEsol, and a hydrogen-like model with a calculated band mass of 0.083 free-electron masses binds it by under 0.01 eV. The level (+1/0) is shallow: no deeper state of its electron was found by a search that began in PBEsol, and a hydrogen-like model with a calculated band mass of 0.083 free-electron masses binds it by under 0.01 eV.", "At a charge of +2, its 4 nearest Hg (at first 2.66 Å away) move about 0.55 Å outwards.", "At a charge of 0 it or the atoms near it can rearrange, but the best such structure that was found misses being stable by 0.38 eV where it comes nearest: one Hg atom nearby moves 1.0 Å towards the site, and then has 3 S at 2.63 to 2.88 Å and 1 Hg at 2.71 Å, while one other Hg atom moves 1.0 Å towards the site.", "These energies put the crystal 42 meV per atom above its competing phases of other formulas, so it is taken as level with them, which narrows the chemical potentials' range or fixes them.", "No run was made at a negative charge, since the search stops where PBEsol shows no level of the defect's own for more electrons, so such a state isn't ruled out.", "With the Fermi level less than 0.12 eV above the valence-band top its energy is below zero, so it would form until it had pushed the Fermi level back.", "With so narrow a gap in r²SCAN the bands are far from parabolic, so the band mass is rough, and so is a shallow level's depth. Only the nearest neighbours are listed, so longer bonds may be left out.", "The remaining notes are on the crystal's structure and ground state.", "The ground state's bands, in r²SCAN+rVV10, touch or overlap only slightly, and that functional can close a real gap."]}, "run_times": {"this_property": ["Our DFT code, r²SCAN single point (16 atoms, 24 k-points): 17 s on 4 vCPUs (Intel Xeon 6975P-C).", "Our DFT code, r²SCAN single point (16 atoms, 200 k-points): 26 s on 16 vCPUs (AMD EPYC).", "Our DFT code, r²SCAN single point with band energies, 3 runs (16 atoms, 120 k-points): from 16 s (bands at 7 k-points) to 59 s (bands at 330 k-points) on 16 vCPUs (AMD EPYC), summing to 1.9 min.", "Our DFT code, r²SCAN single point with band energies, 2 runs (16 atoms, bands at 4 k-points): 34 s (54 k-points) and 56 s (120 k-points) on 4 vCPUs (AMD EPYC).", "Our DFT code, HSE06 single point with band energies, 3 runs (16 atoms, 32 k-points): from 1.9 min (bands at 1 k-point) to 2.7 min (bands at 4 k-points) on 32 vCPUs (AMD EPYC), summing to 6.8 min.", "Our DFT code, r²SCAN DFPT permittivity and Born charges with their ground state (16 atoms, 24 k-points): 5.2 min on 16 vCPUs (AMD EPYC).", "Our DFT code, r²SCAN DFPT Γ-point phonons with their ground state (16 atoms, 24 k-points): 43 min on 16 vCPUs (AMD EPYC).", "pydefect, finite-size charge corrections, 5 runs: 2 to 3 s each on 4 vCPUs (AMD EPYC), summing to 12 s.", "Its runs, timed or not, include those on the perfect crystal, and any on an element, but not those behind its hull of competing phases."]}}